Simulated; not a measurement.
{"formula": "InSn", "space_group": "P4/mmm", "property": "Bader charges", "method": {"name": "r²SCAN, with Bader's analysis of the density", "program": "our DFT code", "known_error": "In our tests on over 100 crystals, our DFT code's and VASP's mean charges of an element differed by 0.01 e in the median, and by about 0.3 e at most, in perchlorates, where our DFT code's match a calculation with all the electrons."}, "notes": ["A Bader charge is not an oxidation state: in a salt it's usually smaller, and in an alloy it also counts how the atoms share the space.", "Our own script averages the atoms' charges, and gives any maximum of the density on a bond between two like atoms of a non-metal or metalloid to those atoms.", "Electrons between the atoms, as in an electride, count as an atom's unless the density has a maximum there.", "The values leave out spin–orbit coupling.", "The remaining notes are on the crystal's structure and ground state.", "r²SCAN puts grey tin, the reference for Sn, about 0.1 eV per atom too far below white tin, the metal (against the real difference in Mehl et al., arXiv:2010.07168). So a metal's formation energy can be about 0.1 eV too high for each Sn atom, as our fit to measured intermetallics also finds, with a wide scatter. That changes its energy above the hull only where elemental Sn is a competing phase."], "values": {"mean_charges_e": {"In": 0.08, "Sn": -0.08}, "mean_basin_volumes_Å3": {"In": 25.9, "Sn": 28.2}}, "structure": {"cell": {"a": 3.172, "c": 5.377}, "sites": [["In", "1a", 0, 0, 0], ["Sn", "1d", 0.5, 0.5, 0.5]], "relaxed_in": "r²SCAN", "starting_structure": "a calculated one from the Alexandria database"}, "ground_state": {"method": "r²SCAN", "program": "our DFT code", "energy_above_hull_meV_per_atom": 121, "magnetic_order": "none"}, "run_times": {"this_property": ["Our DFT code, r²SCAN single point with Bader charges (2 atoms, 3,872 k-points): 12 s on 4 vCPUs (Intel Xeon)."]}}